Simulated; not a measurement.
{"conductor": "TaN (WC type)", "space_group": "P-6m2 (187)", "shape": "a free-standing wire along [0001]", "atoms_in_the_bare_cut's_repeat": "Ta4N4", "nominal_diameter_nm_at_r²SCAN's_lattice": 0.62, "series": ["The wires of TaN (WC type) along [0001]"], "about": "The ballistic conductance counts the channels that are open along the current, with the atoms at rest. It's the most that this perfect periodic structure could pass, with ideal contacts, and isn't a resistivity: a real line conducts far less once it's longer than a mean free path, and roughness can scatter its surface's states most.", "method": "Plane-wave PAW DFT in VASP, in r²SCAN, PBEsol and RPBE, at 450 eV, with the datasets N and Ta_pv, about 11 Å of vacuum and no dipole correction. The structure is r²SCAN's, and in PBEsol and RPBE it's scaled evenly to that method's own bulk volume, without being relaxed again. The self-consistent run, which gives the work function, has a Gaussian smearing of 0.06 eV, and k-points that span 60 Å or more. In its fixed potential we took the bands and their slopes at 118 k-points in r²SCAN, on a mesh that is 10 times as fine near the Fermi level. Our own script then continued each level linearly across its cell of that mesh, found the chemical potential at 300 K, and averaged the number of open channels over the electrons' energies. The bulk's values are calculated likewise, along the same direction. The nominal diameter and cross-section are those of a cylinder that holds the conductor's atoms at the bulk's mean volume for an atom. The excess energy is at 0 K, over as much of the bulk crystal as its atoms make. 1 fΩ m² is 10⁻¹⁵ Ω m², and one quantum is 77.5 µS.", "structure_found_by": "Of the round cuts of about this diameter through the crystal, we took the one that breaks the fewest bonds for its girth and keeps near the formula, by a count of bonds and not by DFT. It keeps r²SCAN's bulk lattice along its axis, in the shortest repeat. PBEsol relaxed all its atoms, both as cut and from a shaken start with no symmetry. The shaken one ended no lower, to within 5 meV, so r²SCAN then relaxed the other. Longer repeats and other packings weren't searched, so it needn't be the lowest form, and a real wire might reconstruct or break up. r²SCAN's relaxation has 0.1 eV of smearing, and k-points that span 40 Å or more. With those it also tried a start with parallel moments and one with mixed signs. The cell is 0.166 eV lower with moments, so it was relaxed again with them, and the other methods start from those. Each method's final run also started from larger moments, whose state is taken, with no further relaxation, if it's over 3 meV lower. r²SCAN was also searched again with its final run's settings, from parallel and mixed moments, and the lowest settled state is taken if it's over 3 meV lower, in that method alone and with no further relaxation. Another magnetic order may be lower still.", "tests": "Our sums gave free electrons' exact conductance within 1% in one, two and three dimensions, but they can miscount at a node or a small gap, usually upwards, unless the mesh there is very fine. Several metals' bulk conductances are within about 1% of those that a second code, our DFT code, gave by another method, and CoSi's and CuAl2's within 3%. A finer mesh moved most tested bulks' by at most about 1%. In six wires, of Cu, Ru, Mo, NiAl, CoSi and NbAs, a cutoff of 600 eV, 5 Å more vacuum or denser k-points in the self-consistent run moved r²SCAN's conductance by at most 1.3%, its excess energy by 0.2% and its work function by 0.09 eV (2%). Two other settings matter more. ", "lab_check": "The conductance hasn't been checked against measurements. The work functions missed our check, on 24 clean faces of ten elements, in films of 1.5 nm or more, against Derry, Kern and Worth's recommended values (as arXiv:1902.07811 quotes them). On average r²SCAN's were 0.28 eV (5.9%) off, PBEsol's 0.20 eV (4.2%) and RPBE's 0.41 eV (8.7%), mostly too low, where our mark was 5%. Their changes between faces were 38 to 43% off, against a mark of 35%, though about 89% had the right sign.", "doubts": ["Some of these results are doubtful; see the notes after them."], "results": {"r²SCAN": {"ballistic_conductance_along": {"[0001]": {"in_quanta_of_2e2_over_h": 2.0, "per_area_of_the_cross_section_per_fOhm_m2": 0.519, "the_bulk's_per_fOhm_m2": 0.0236, "over_the_bulk's": 22.0, "quanta_with_the_chemical_potential_shifted_by_eV": {"-0.2": 2.03, "-0.1": 2.0, "+0.1": 2.03, "+0.2": 2.82}, "percent_in_the_up_spin": 50, "conductivity_over_the_bulk's_if_all_states_had_one_lifetime": 38.4}}, "density_of_states_at_the_chemical_potential_per_eV_and_atom_of_the_conductor": 0.178, "the_bulk's_density_of_states": 0.0277, "work_function_eV": 3.67, "excess_energy_eV_per_atom": 1.127, "excess_energy_per_nominal_surface_J_m2": 2.58, "moments_in_the_atoms'_spheres_muB": {"least": -0.34, "most": 0.34, "sum": 0.0}}, "PBEsol": {"lengths_scaled_by": 0.9952, "ballistic_conductance_along": {"[0001]": {"in_quanta_of_2e2_over_h": 2.47, "per_area_of_the_cross_section_per_fOhm_m2": 0.646, "the_bulk's_per_fOhm_m2": 0.032, "over_the_bulk's": 20.2, "quanta_with_the_chemical_potential_shifted_by_eV": {"-0.2": 2.03, "-0.1": 2.87, "+0.1": 2.24, "+0.2": 4.08}, "percent_in_the_up_spin": 50, "conductivity_over_the_bulk's_if_all_states_had_one_lifetime": 36.0}}, "density_of_states_at_the_chemical_potential_per_eV_and_atom_of_the_conductor": 0.265, "the_bulk's_density_of_states": 0.0345, "work_function_eV": 3.77, "excess_energy_eV_per_atom": 1.165, "excess_energy_per_nominal_surface_J_m2": 2.69, "moments_in_the_atoms'_spheres_muB": {"least": -0.23, "most": 0.23, "sum": 0.0}}, "RPBE": {"lengths_scaled_by": 1.0087, "ballistic_conductance_along": {"[0001]": {"in_quanta_of_2e2_over_h": 2.12, "per_area_of_the_cross_section_per_fOhm_m2": 0.539, "the_bulk's_per_fOhm_m2": 0.028, "over_the_bulk's": 19.3, "quanta_with_the_chemical_potential_shifted_by_eV": {"-0.2": 2.03, "-0.1": 2.28, "+0.1": 2.06, "+0.2": 3.29}, "percent_in_the_up_spin": 50, "conductivity_over_the_bulk's_if_all_states_had_one_lifetime": 35.3}}, "density_of_states_at_the_chemical_potential_per_eV_and_atom_of_the_conductor": 0.232, "the_bulk's_density_of_states": 0.034, "work_function_eV": 3.61, "excess_energy_eV_per_atom": 0.915, "excess_energy_per_nominal_surface_J_m2": 2.06, "moments_in_the_atoms'_spheres_muB": {"least": -0.28, "most": 0.28, "sum": 0.0}}, "PBEsol+SOC": {"no_result": "It's magnetic in PBEsol, and we added spin–orbit coupling only where there are no moments."}}, "agreement_on_the_conductance_per_area": {"[0001]": {"range_across_methods_as_percent_of_their_mean": 22, "it_is": "above the bulk's in every method"}}, "inside_the_wire": {"about": "In r²SCAN. The shares of the conductance along [0001] weigh each state by its projections on the atoms' spheres, which favour d orbitals.", "a_bond_joins_atoms_of_the_ideal_cut_within_A": 2.67, "percent_of_the_bulk's_bonds_lost": 33, "mean_change_in_a_bond's_length_percent": 2.4, "widest_distance_across_between_nuclei_A": 4.6, "percent_of_atoms_that_lost_a_bond": 75, "percent_of_the_conductance_on_those": 69}, "structure_in_r²SCAN": {"repeat_A": [[2.8862, 0.0, 0.0]], "currents'_directions": {"[0001]": [1.0, 0.0, 0.0]}, "atoms_A": [["Ta", 0.0, 4.709, 5.821], ["N", 1.443, 5.064, 8.997], ["N", 1.443, 3.236, 5.379], ["N", 1.443, 6.07, 6.538], ["Ta", 0.0, 3.591, 8.555], ["Ta", 0.0, 2.037, 6.324], ["Ta", 0.0, 6.263, 8.052], ["N", 1.443, 2.231, 7.838]], "their_moments_muB": [0.0, -0.01, 0.01, -0.01, 0.0, -0.34, 0.34, 0.01]}, "notes_on_the_results": {"doubts": ["An atom moved by 1.1 Å from the ideal cut, so this has partly rebuilt itself, and may no longer have the named faces or the crystal's packing.", "It has moments in r²SCAN, unlike the bulk in these runs. r²SCAN tends to overestimate a metal's moments, so they may be too large or spurious."]}, "run_times": ["r²SCAN relaxation of a bulk crystal, in VASP, 2 runs (2 atoms): 12 to 44 s each on 16 vCPUs (AMD EPYC, Intel Xeon).", "r²SCAN bands of a bulk crystal, in VASP (2 atoms): 494 s on 16 vCPUs (AMD EPYC).", "PBEsol relaxation of a bulk crystal, in VASP, 2 runs (2 atoms): 13 to 15 s each on 16 vCPUs (Intel Xeon).", "PBEsol bands of a bulk crystal, in VASP (2 atoms): 133 s on 16 vCPUs (Intel Xeon).", "RPBE relaxation of a bulk crystal, in VASP, 2 runs (2 atoms): 20 to 30 s each on 16 vCPUs (AMD EPYC).", "RPBE bands of a bulk crystal, in VASP (2 atoms): 160 s on 16 vCPUs (AMD EPYC).", "PBEsol bands with spin–orbit coupling of a bulk crystal, in VASP (2 atoms): 772 s on 16 vCPUs (AMD EPYC).", "PBEsol relaxation of a wire, in VASP, which ended unfinished, 2 runs (8 atoms): 293 to 349 s each on 16 vCPUs (Intel Xeon).", "PBEsol relaxation of a wire, in VASP, 2 runs (8 atoms): 202 to 321 s each on 16 vCPUs (AMD EPYC, Intel Xeon).", "r²SCAN relaxation of a wire, in VASP, 2 runs (8 atoms): 149 to 253 s each on 16 vCPUs (AMD EPYC, Intel Xeon).", "r²SCAN single point of a wire, in VASP, 5 runs (8 atoms): 158 to 267 s each on 16 vCPUs (AMD EPYC, Intel Xeon).", "r²SCAN relaxation of a wire, in VASP, which ended unfinished (8 atoms): 369 s on 16 vCPUs (Intel Xeon).", "r²SCAN bands of a wire, in VASP (8 atoms): 638 s on 16 vCPUs (AMD EPYC).", "r²SCAN single point of a bulk crystal, in VASP (2 atoms): 26 s on 16 vCPUs (AMD EPYC).", "PBEsol bands of a wire, in VASP (8 atoms): 706 s on 16 vCPUs (AMD EPYC).", "PBEsol single point of a wire, in VASP (8 atoms): 96 s on 16 vCPUs (AMD EPYC).", "PBEsol single point of a bulk crystal, in VASP (2 atoms): 10 s on 16 vCPUs (AMD EPYC).", "RPBE bands of a wire, in VASP (8 atoms): 352 s on 16 vCPUs (AMD EPYC).", "RPBE single point of a wire, in VASP (8 atoms): 61 s on 16 vCPUs (Intel Xeon).", "RPBE single point of a bulk crystal, in VASP (2 atoms): 18 s on 16 vCPUs (AMD EPYC)."]}